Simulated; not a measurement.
{"title": "H₂O breaking the Si–O back bond of (*O)₃SiH, on α-cristobalite SiO₂(101) with 4.9 Si–H per nm²", "sort": "cleavage of a back bond", "process": "chemical etching, by neutral molecules or atoms in a vacuum, with no ions, light or solvent", "equation": "(*O)₃SiH + H₂O(g) → (*O)₂SiH(OH) + *OH", "notation": "A star marks an atom that is bound to the rest of the solid, a dot a dangling bond, and (g) one molecule or atom in the gas.", "surface": "α-cristobalite SiO₂(101) with 4.9 Si–H per nm².", "molecules": ["H₂O, water"], "series": [{"series": "A molecule breaks one of a surface atom's bonds (the proton's relay: none; the surface: α-cristobalite SiO₂(101) with 4.9 Si–H per nm²; the site: 1; the bond: to *O (a back bond); the atom's end groups: H; the atom's bonds to the solid: 3)", "what_changes": "the etchant", "here": "H₂O"}, {"series": "A molecule breaks one of a surface atom's bonds (the etchant: H₂O; the proton's relay: none; the atom's end groups: H; the atom's bonds to the solid: 3; the kind of bond: one to the solid)", "what_changes": "the surface and its site, and where an atom has unlike bonds the one that breaks", "here": "α-cristobalite SiO₂(101) with 4.9 Si–H per nm²; site 1; (*O)₃SiH; bond to *O (a back bond)"}], "method": {"slab": "The slab was cut from the bulk crystal, with two sheets of tetrahedra. Its lowest layers are held at the bulk's places, and their cut bonds are capped with H. Its top was annealed with the learned potential PET-MAD-S 1.6, and r²SCAN+rVV10 then chose among several forms. For this record DFT relaxed all but the 40 held atoms of the slab's 104 (Si₃₂H₁₆O₅₆), in a periodic cell of 12.86 by 12.86 Å at 99° (1.63 nm²) that is 22.5 Å high. The cell's sides and the held atoms' places were set beforehand, with our DFT code, another plane-wave PAW code.", "dft": "Plane-wave PAW DFT in VASP 6.6.1, with a cutoff of 500 eV, the Γ point alone, Gaussian smearing of 0.01 eV and a dipole correction. Each gas is one molecule in a box, at the same cutoff. The PAW datasets are VASP's H_GW, O_GW_new and Si, whose projectors are applied in real space on slabs. Structures were converged on r²SCAN+rVV10's own forces, to 0.03 eV/Å unless a doubt says otherwise, by our optimiser, in which a learned potential only chooses the next point. Each energy is then a single point from a fresh start, with its total moment held at a whole number. Where a closed shell on a slab had orbitals that polarise easily, or a narrow gap, a start with opposed moments was tried too, and a triplet if that won, if the gap was narrow or, in r²SCAN+rVV10, if one atom had filled and empty levels close together. A molecule with a small gap was tried at other total moments. Other methods began from r²SCAN+rVV10's moments, and on a slab kept an open shell's total. The lowest state is given, and that search can miss a lower one. The values in HSE06-D3(BJ), rev-vdW-DF2 and RPBE are such single points on r²SCAN+rVV10's structures, and not those methods' own minima or saddles. RPBE has no dispersion term, so can put a state that dispersion binds, as it does a large adsorbed molecule, far too high. Short launches in RPBE start each run, seed its spins, and print the charges of r²SCAN+rVV10's orbitals, which they then hold still. Their energies and forces, of which VASP can warn, aren't used. HSE06's exact exchange is on VASP's coarser grid (PRECFOCK = Fast), which by an estimate puts about 1% of such cases off by 0.02 to 0.05 eV, or over 10% of a small value.", "search": "Paths were searched with the potential PET-MAD (PET-MAD-S 1.6, learned from r²SCAN without spin), with D3(BJ) added. From 3 choices of reacting atoms it relaxed 105 poses with the bonds half made, tried to climb from 14 of them to saddles, and drove the bonds from 10 other starts, and found 22 paths, repeats included. 8 of the lowest paths were then tried in DFT. The record gives one that runs downhill from the gas if there is one, and otherwise the lowest, preferring those without side reactions. Each saddle has a negative curvature in DFT, and was followed down on both sides. A lower path, or another reaction altogether, may exist. Any barrier between the gas and the path's start wasn't searched for in DFT. Beside those counts, a second search from 30 new starts, with another learned potential, offered DFT two further paths. The lowest product was also sought by a second search, from new starts.", "clusters": "A value “on a cluster” is the slab's in HSE06-D3(BJ), plus the named method's less HSE06-D3(BJ)'s on H8O4Si2, which is cut from each structure around the reacting atoms, with H on its 5 cut bonds. A gas is its own cluster. Those runs are PySCF's, all-electron and scalar-relativistic (X2C), with density fitting and no counterpoise correction. The functionals are in x2c-TZVPPall with added diffuse functions, and the VV10 and rVV10 terms are evaluated on densities that were converged without them. CCSD(T) is on restricted Hartree–Fock orbitals in x2c-TZVPPall, with a frozen core, and without the empty natural orbitals that MP2 and HSE06 hardly fill. MP2 adds those orbitals and the step to x2c-QZVPPall with diffuse functions, without extrapolating. Whatever the cluster leaves out, such as most of a molecule's binding by dispersion, stays the hybrid's. As a test of the cut, the change from r²SCAN+rVV10 to HSE06-D3(BJ) in the barrier differs by 0.05 eV between cluster and slab, or 4% of that value. In six steps of deposition, ωB97M-V's values on a cluster lay a mean 0.07 eV (6%) from its values on the whole slab in our DFT code, mostly binding more, and 0.19 eV (25%) for one adsorption.", "zero_point_terms": "They are harmonic, from the vibrations of 9 atoms at and around the reacting bonds, with all the others held. DFT's are from central differences of 0.03 Å, which soften the turning of an X–H, so that a free H₂'s or HF's reads up to about 200i cm⁻¹. "}, "known_errors": ["Where 17 saddles from the same search were set against experiments, mostly for small molecules on silicon and metals, r²SCAN+rVV10's energy from the gas was off by 0.38 eV on average (70% of their mean size), and too low in 16. Against seven measured activation energies of eliminations from silanes, halodisilanes and germanes in the gas, r²SCAN+rVV10 with zero-point terms was off by 0.18 eV on average (8%), and missed our mark on the changes between like reactions (0.28 eV off, or about 100% of their mean size). On those molecules ωB97M-V (7%) and CCSD(T) (5%) met our marks. The highest step of one atom's removal didn't predict the measured activation energies of eight whole etches of Si and SiO₂, and missed our mark. Three of those, all by halogens or their atoms, had a stage for which no path to a stable product was found, and the other five were off by 0.8 eV on average (about 80%). These checks, and any counts of repeated searches, are from calculations in our DFT code, another code. The quickest 26 of 28 steps that were searched afresh in both codes had the same sort of outcome, though in one a search found only a part of the path. Their r²SCAN+rVV10 barriers and other energies differed by a mean 0.018 eV (under 2%), and by at most 0.05 eV but for two reaction energies (0.13 and 0.28 eV), whose searches probably found different products. The other 2 weren't compared.", "In a random 44 steps with a whole barrier, a harder search from another seed moved that by a mean 0.04 eV (3%), and lowered no highest saddle by over 0.05 eV, but in two it found only a barrier 0.3 or 0.5 eV (5 or 48%) higher. Of eight with a partial or stray path, it lowered one by 1.05 eV (75% of those barriers' mean). Of 11 with no barrier, it gave a saddle in one. ", "Energies are electronic ones, extrapolated to no smearing, with no zero-point, thermal or entropy terms and no spin–orbit coupling. They hold for this slab and coverage, and the slab's size wasn't varied for this case."], "reacting_bonds": {"mechanism_searched": "The reacting Si atom gains OH, and the O atom from which it parts gains H.", "site_and_mechanism": "directly", "bonds_to_form": ["Si81–O105", "O85–H106"], "bonds_to_break": ["O105–H106", "Si81–O85"]}, "outcome": "One saddle was found on the path.", "values": [{"quantity": "barrier", "definition": "The energy of the saddle less that of the adsorbed complex. The path itself starts 0.06 eV above the latter, and no barrier between those two was calculated.", "eV": {"r²SCAN+rVV10": 1.47, "CCSD(T) on a cluster": 1.65, "HSE06-D3(BJ)": 1.49, "rev-vdW-DF2": 1.37, "RPBE": 1.47, "ωB97M-V on a cluster": 1.55}, "agreement": "The slab's 3 methods with dispersion span 0.12 eV, or 8% of r²SCAN+rVV10's value.", "zero_point_term_to_add_eV": {"r²SCAN+rVV10": -0.07}}, {"quantity": "saddle's energy from the gas", "definition": "The energy of the saddle less that of the reactants apart. It's negative where the saddle lies below the gas's level.", "eV": {"r²SCAN+rVV10": 1.18, "CCSD(T) on a cluster": 1.44, "HSE06-D3(BJ)": 1.28, "rev-vdW-DF2": 1.15, "RPBE": 1.56, "ωB97M-V on a cluster": 1.33}, "agreement": "The slab's 3 methods with dispersion agree on the sign, and span 0.13 eV, or 11% of r²SCAN+rVV10's value. RPBE, without dispersion, has the same sign as r²SCAN+rVV10.", "zero_point_term_to_add_eV": {"r²SCAN+rVV10": -0.01}}, {"quantity": "reverse barrier", "definition": "The energy of the saddle less that of the path's end.", "eV": {"r²SCAN+rVV10": 0.73, "CCSD(T) on a cluster": 0.87, "HSE06-D3(BJ)": 0.74, "rev-vdW-DF2": 0.6, "RPBE": 0.58, "ωB97M-V on a cluster": 0.82}, "agreement": "The slab's 3 methods with dispersion span 0.14 eV, or 19% of r²SCAN+rVV10's value.", "zero_point_term_to_add_eV": {"r²SCAN+rVV10": -0.09}}, {"quantity": "largest rise", "definition": "Each method's own largest rise from one state to a later one, between the reactants and the products, among the states that it calculated. In r²SCAN+rVV10 it's from the adsorbed complex to the saddle.", "eV": {"r²SCAN+rVV10": 1.47, "CCSD(T) on a cluster": 1.65, "HSE06-D3(BJ)": 1.49, "rev-vdW-DF2": 1.37, "RPBE": 1.56, "ωB97M-V on a cluster": 1.55}, "agreement": "The slab's 3 methods with dispersion span 0.12 eV, or 8% of r²SCAN+rVV10's value.", "zero_point_term_to_add_eV": {"r²SCAN+rVV10": -0.07}}, {"quantity": "adsorption energy", "definition": "The energy of the adsorbed complex less that of the reactants apart. It's negative where the gas binds, before it reacts. Only places near the reacting sites were searched.", "eV": {"r²SCAN+rVV10": -0.28, "CCSD(T) on a cluster": -0.22, "HSE06-D3(BJ)": -0.22, "rev-vdW-DF2": -0.22, "RPBE": 0.09, "ωB97M-V on a cluster": -0.22}, "agreement": "The slab's 3 methods with dispersion agree on the sign, and span 0.06 eV, or 21% of r²SCAN+rVV10's value. RPBE, without dispersion, has the opposite sign to r²SCAN+rVV10.", "zero_point_term_to_add_eV": {"r²SCAN+rVV10": 0.07}}, {"quantity": "reaction energy", "definition": "The energy of the path's end less that of the reactants apart. It's negative where the step releases energy. The product is the minimum in which this path ends, and may not be the lowest.", "eV": {"r²SCAN+rVV10": 0.45, "CCSD(T) on a cluster": 0.57, "HSE06-D3(BJ)": 0.54, "rev-vdW-DF2": 0.55, "RPBE": 0.98, "ωB97M-V on a cluster": 0.51}, "agreement": "The slab's 3 methods with dispersion agree on the sign, and span 0.10 eV, or 22% of r²SCAN+rVV10's value. RPBE, without dispersion, has the same sign as r²SCAN+rVV10.", "zero_point_term_to_add_eV": {"r²SCAN+rVV10": 0.08}}, {"quantity": "reaction energy to the lowest product found", "definition": "The same equation's energy, to the lowest product of a separate search over sites and conformers, which a learned potential proposed and DFT relaxed. No path to that product was calculated. This case's series take this value. Its route or site: directly. In it O57 is bonded to H106 and Si53; Si81 is bonded to H101, O105, O85 and O78; O105 is bonded to H107 and Si81; H106 is bonded to O57.", "eV": {"r²SCAN+rVV10": -0.07, "HSE06-D3(BJ)": 0.03, "rev-vdW-DF2": -0.02, "RPBE": 0.34}, "agreement": "The slab's 3 methods with dispersion lie on both sides of zero, and span 0.10 eV. RPBE, without dispersion, has the opposite sign to r²SCAN+rVV10."}], "rate_constants": {"about": "log₁₀ of rates in s⁻¹ over one saddle at one site, by harmonic transition-state theory. Each takes its method's energies, and r²SCAN+rVV10's quantum vibrations of the atoms that the zero-point terms cover, with those under 50 cm⁻¹ raised to that. The spread is that of the methods with dispersion. It isn't the whole error, since tunnelling, other paths, anharmonic motion and the other atoms' entropy are left out. None is given where a barrier is too low for the theory, or from a molecule that the method binds by under 3kT. They haven't been checked against measurements, and aren't rates of growth or etching.", "tables": [{"of": "From the gas over the saddle. It's for a free site and an ideal gas at 1 Torr, and holds while adsorbed molecules mostly desorb again. None is given where they would mostly fill the site.", "rates": [{"celsius": 25, "log10_per_second": {"r²SCAN+rVV10": -17.4, "CCSD(T) on a cluster": -21.7, "HSE06-D3(BJ)": -19.0, "rev-vdW-DF2": -16.8, "RPBE": -23.7, "ωB97M-V on a cluster": -19.9}, "spread_in_decades": 4.9}, {"celsius": 250, "log10_per_second": {"r²SCAN+rVV10": -9.0, "CCSD(T) on a cluster": -11.4, "HSE06-D3(BJ)": -9.9, "rev-vdW-DF2": -8.7, "RPBE": -12.6, "ωB97M-V on a cluster": -10.4}, "spread_in_decades": 2.7}, {"celsius": 600, "log10_per_second": {"r²SCAN+rVV10": -4.4, "CCSD(T) on a cluster": -5.9, "HSE06-D3(BJ)": -4.9, "rev-vdW-DF2": -4.2, "RPBE": -6.5, "ωB97M-V on a cluster": -5.2}, "spread_in_decades": 1.7}]}, {"of": "From the adsorbed complex over the saddle. The molecule can desorb instead, so this doesn't rank gases by how readily they react.", "rates": [{"celsius": 25, "log10_per_second": {"r²SCAN+rVV10": -11.8, "CCSD(T) on a cluster": -14.9, "HSE06-D3(BJ)": -12.3, "rev-vdW-DF2": -10.2, "RPBE": null, "ωB97M-V on a cluster": -13.2}, "spread_in_decades": 4.7}, {"celsius": 250, "log10_per_second": {"r²SCAN+rVV10": -1.9, "CCSD(T) on a cluster": -3.7, "HSE06-D3(BJ)": -2.1, "rev-vdW-DF2": -1.0, "RPBE": null, "ωB97M-V on a cluster": -2.7}, "spread_in_decades": 2.7}]}, {"of": "Backwards from the path's end over the saddle.", "rates": [{"celsius": 25, "log10_per_second": {"r²SCAN+rVV10": 1.6, "CCSD(T) on a cluster": -0.7, "HSE06-D3(BJ)": 1.4, "rev-vdW-DF2": 3.9, "RPBE": 4.2, "ωB97M-V on a cluster": 0.1}, "spread_in_decades": 4.6}, {"celsius": 250, "log10_per_second": {"r²SCAN+rVV10": 6.3, "CCSD(T) on a cluster": 4.9, "HSE06-D3(BJ)": 6.1, "rev-vdW-DF2": 7.5, "RPBE": 7.7, "ωB97M-V on a cluster": 5.4}, "spread_in_decades": 2.6}, {"celsius": 600, "log10_per_second": {"r²SCAN+rVV10": 8.7, "CCSD(T) on a cluster": 7.9, "HSE06-D3(BJ)": 8.6, "rev-vdW-DF2": 9.5, "RPBE": 9.6, "ωB97M-V on a cluster": 8.2}, "spread_in_decades": 1.6}]}]}, "states": {"about": "All of these are r²SCAN+rVV10's, unless a key names another method. An atom's number is its place in the cell, and a bonded neighbour is any atom within about 1.3 times the sum of the covalent radii, which at a saddle can be a mere contact. Energies count from the surface before the step, with any arriving gas far away. An imaginary wavenumber is from DFT's curvature along a direction that the optimiser's model gave, so its size is roughly a lower limit. Stiff vibrations are the harmonic ones above 1300 cm⁻¹, of the atoms around the reacting bonds alone. A slab's gap and edges are those of the whole thin slab at its k-points, surface states and underside included, so they aren't the material's own. Where a molecule has no bound empty level, its LUMO is a state of its box. The dipole is the whole cell's, and is positive where its positive end is on top. Bader's charges are from VASP's smooth valence density, in basins that critic2 found, and in tests lay up to 0.23 e from those of our DFT code (about 6% of Si's, and 10% of H's). ", "in_order": [{"state": "the surface before the step", "is": "a minimum", "lengths_Å": {"Si81–O85": 1.62}, "stiff_vibrations_per_cm": [2307], "bonded_neighbours_Å": {"Si81": "H101 1.47, O85 1.62, O78 1.62, O57 1.63", "O85": "Si61 1.61, Si81 1.62"}, "bader_charges_e": {"Si81": 3.11, "O85": -1.62}, "gap_eV": {"r²SCAN+rVV10": 7.39, "HSE06-D3(BJ)": 8.43}, "band_edges_from_the_vacuum_eV": {"r²SCAN+rVV10": {"highest_filled": -8.13, "lowest_empty": -0.74}, "HSE06-D3(BJ)": {"highest_filled": -8.94, "lowest_empty": -0.51}}, "dipole_e_Å": 0.07, "angles_deg": {"Si81–O85–Si61": 140}}, {"state": "the arriving gas", "is": "a molecule of H₂O", "lengths_Å": {"O105–H106": 0.96}, "stiff_vibrations_per_cm": [1629, 3778, 3882], "bonded_neighbours_Å": {"O105": "H106 0.96, H107 0.96", "H106": "O105 0.96"}, "bader_charges_e": {"O105": -1.25, "H106": 0.62}, "homo_lumo_gap_eV": {"r²SCAN+rVV10": 7.19, "HSE06-D3(BJ)": 7.95}}, {"state": "the adsorbed complex", "is": "a minimum off the path, the lowest that was found with the gas whole, which may lie at another site", "energy_eV": -0.28, "lengths_Å": {"O105–H106": 0.96, "H106–O86": 2.16, "H107–O88": 2.3}, "stiff_vibrations_per_cm": [1629, 2313, 3730, 3817], "bonded_neighbours_Å": {"O86": "Si62 1.62, Si82 1.63", "O88": "Si64 1.62, Si84 1.62", "O105": "H106 0.96, H107 0.96", "H106": "O105 0.96", "H107": "O105 0.96"}, "bader_charges_e": {"O86": -1.62, "O88": -1.62, "O105": -1.25, "H106": 0.61, "H107": 0.63, "sum over the atoms from the gas": -0.01}, "gap_eV": {"r²SCAN+rVV10": 6.51, "HSE06-D3(BJ)": 7.8}, "dipole_e_Å": -0.18}, {"state": "the path's start", "is": "a minimum", "energy_eV": -0.22, "lengths_Å": {"Si81–O105": 3.51, "O85–H106": 2.02, "O105–H106": 0.97, "Si81–O85": 1.63}}, {"state": "the saddle", "is": "a saddle", "energy_eV": 1.18, "lengths_Å": {"Si81–O105": 1.83, "O85–H106": 1.13, "O105–H106": 1.3, "Si81–O85": 1.86}, "angles_deg": {"H106–O105–Si81": 78, "O85–Si81–O105": 72, "O105–H106–O85": 128, "Si81–O85–H106": 81}, "imaginary_wavenumber_per_cm": 783, "stiff_vibrations_per_cm": [2024, 2137, 3831], "bonded_neighbours_Å": {"Si81": "H101 1.49, O78 1.63, O57 1.67, O105 1.83, O85 1.86", "O85": "H106 1.13, Si61 1.64, Si81 1.86", "O105": "H107 0.96, Si81 1.83", "H106": "O85 1.13"}, "bader_charges_e": {"Si81": 3.11, "O85": -1.55, "O105": -1.37, "H106": 0.67, "sum over the atoms from the gas": -0.07}, "gap_eV": {"r²SCAN+rVV10": 6.67, "HSE06-D3(BJ)": 7.24}, "dipole_e_Å": 0.32}, {"state": "the path's end", "is": "a minimum", "energy_eV": 0.45, "lengths_Å": {"Si81–O105": 1.65, "O85–H106": 0.96, "O105–H106": 1.96, "Si81–O85": 2.67}, "stiff_vibrations_per_cm": [2294, 3791, 3835], "bonded_neighbours_Å": {"Si81": "H101 1.47, O57 1.62, O78 1.63, O105 1.65", "O85": "H106 0.96, Si61 1.61", "O105": "H107 0.96, Si81 1.65", "H106": "O85 0.96"}, "bader_charges_e": {"Si81": 3.1, "O85": -1.49, "O105": -1.45, "H106": 0.7, "sum over the atoms from the gas": -0.1}, "gap_eV": {"r²SCAN+rVV10": 7.07, "HSE06-D3(BJ)": 7.57}, "dipole_e_Å": 0.36}]}, "structures": {"about": "Positions in Å of the reacting groups and the atoms that hold them, with the vacuum along +z. The minima and saddles are r²SCAN+rVV10's. The slab is periodic in its plane, so two bonded atoms may be printed a cell apart.", "the path's start": "O57 5.35 11.06 11.72; Si61 7.45 13.98 11.82; O78 3.85 13.08 12.40; Si81 5.16 12.23 12.82; O85 6.46 13.21 12.85; H101 4.99 11.69 14.17; O105 5.43 15.12 14.79; H106 6.01 14.47 14.37; H107 5.87 15.34 15.62", "the saddle": "O57 5.44 11.24 11.67; Si61 7.46 13.97 11.80; O78 3.80 13.08 12.43; Si81 4.98 12.12 13.01; O85 6.50 13.17 12.85; H101 4.48 10.94 13.79; O105 5.20 13.02 14.60; H106 6.24 13.41 13.92; H107 5.27 12.46 15.37", "the path's end": "O57 5.32 10.98 11.78; Si61 7.54 14.03 11.77; O78 3.73 12.91 12.49; Si81 4.53 11.61 13.04; O85 6.50 13.39 12.82; H101 3.55 10.61 13.51; O105 5.42 11.86 14.41; H106 6.77 13.08 13.70; H107 5.13 11.31 15.14"}, "run_times": ["search for the lowest product with the learned potential PET-MAD and D3(BJ) (107 atoms): 453 s on 16 vCPUs (AMD EPYC).", "search for the step's paths with the learned potential PET-MAD and D3(BJ) (107 atoms): 1,552 s on 16 vCPUs (Intel Xeon).", "starts for a second search with the learned potential PET-MAD and D3(BJ) (107 atoms): 345 s on 8 vCPUs (AMD EPYC).", "searches for saddles and their ends with a learned potential, and not DFT (107 atoms): 42 s on one shared H100.", "single points on a second search's paths with the learned potential PET-MAD and D3(BJ) (107 atoms): 51 s on 4 vCPUs (Intel Xeon).", "first guesses at the step's saddles with the learned potential PET-MAD and D3(BJ) (107 atoms): 371 s on 16 vCPUs (AMD EPYC).", "relaxations with a learned potential, and not DFT (107 atoms): 70 s on one shared H100.", "checks of the proposed structures with the learned potential PET-MAD and D3(BJ) (107 atoms): 15 s on 8 vCPUs (AMD EPYC).", "single points of a molecule or a capped cluster in HSE06-D3(BJ), ωB97M-V, r²SCAN+rVV10, in a triple-zeta basis, in PySCF, 5 runs (3 to 14 atoms): 12 to 159 s each on 8 vCPUs (AMD EPYC).", "CCSD(T) of a molecule or a capped cluster in a triple-zeta basis, with MP2 in a quadruple-zeta one, in PySCF, 5 runs (3 to 14 atoms): 6 to 179 s each on 8 vCPUs (AMD EPYC)."]}